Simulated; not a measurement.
{"formula": "YZn3Ga2", "space_group": "C2/m", "property": "electric field gradients and quadrupole couplings", "method": {"name": "r²SCAN", "program": "dft", "known_error": "In our tests on 74 crystals, 83 quadrupole couplings of various elements lay typically 10% from the measured ones, and within 25% four times in five, though small ones can be far off."}, "caution": "Some of these results are doubtful; see the notes after them.", "values": {"sites": null}, "structure": {"cell": {"a": 15.124, "b": 4.12, "c": 7.527, "beta": 115.87}, "sites": [["Y", "4i", 0.1473, 0, 0.0735], ["Zn", "4i", 0.0349, 0, 0.3725], ["Zn", "4i", 0.3132, 0, 0.5413], ["Zn", "4i", 0.3926, 0, 0.2899], ["Ga", "4i", 0.1992, 0, 0.7089], ["Ga", "4i", 0.4798, 0, 0.8279]], "relaxed_in": "r²SCAN", "starting_structure": "a calculated one from the Alexandria database"}, "ground_state": {"method": "r²SCAN", "program": "dft", "energy_above_hull_meV_per_atom": 60, "magnetic_order": "none"}, "notes_on_the_results": {"notes": ["The gradients are for atoms at rest. Vzz is the tensor's principal value of largest size, in 10²¹ V/m², and η its asymmetry. C_Q is the size of eQVzz/h, for ⁶⁹Ga, which has spin 3/2 and Q = +171 mb (Stone, IAEA, INDC(NDS)-0833, 2021). A site's number counts its element's sites in the structure's order. None is given as a value, since a gradient at Ga didn't settle.", "At Ga1, Vzz = +2.14 at 59° to its shortest bond (to Zn) and η = 0.56, so ⁶⁹Ga has C_Q = 8.87 MHz and its NQR line at 4.66 MHz.", "The gradient at Ga2 didn't settle, since its Vzz of about +0.10 changes by 0.05 on a coarser mesh of k-points.", "By Löwdin's projections, Ga1's p orbital along the axis of Vzz holds 1.05 electrons, and the two across it 1.11 each on average. These counts move charge from anions to cations, so they compare only between sites with like neighbours, and to about 0.03 electron. In our tests an imbalance of under 0.2 electron followed the gradient poorly.", "Vzz at other sites: Y +1.87, Zn1 +3.49 (with η = 0.89, so of unsure sign), Zn2 +1.82 (with η = 0.91, so of unsure sign), Zn3 +5.29.", "At another element's site that isn't called unsure, a coarser mesh of k-points may change the gradient by up to a quarter, or by 0.04 × 10²¹ V/m² where it is small."]}, "run_times": {"this_property": ["r²SCAN single point with electric field gradients, 2 runs (12 atoms): 16 s (450 k-points) and 26 s (960 k-points) on 16 vCPUs (AMD EPYC).", "r²SCAN single point (12 atoms, 450 k-points): 22 s on 16 vCPUs (AMD EPYC).", "Together these used 17 vCPU-minutes."]}}